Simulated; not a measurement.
{"material": "amorphous Al₅₂Hf₄₈ oxide", "family": "amorphous high-κ oxides", "design": {"base": "Hf", "second": "Al", "second_percent": 52, "third": null, "third_percent": 0, "fourth": null, "fourth_percent": 0, "nitrogen": 0}, "nominal_atomic_percent": {"Al": 18.98, "Hf": 17.52, "O": 63.5}, "method": "The learned potential PET-MAD-S 1.6 cooled 6 melts of about 100 atoms (starting temperature 4000 to 4400 K) at 88 to 97 K/ps, with its pressure corrected to DFT's, to 45% of their starting temperature, and then to 300 K in a few ps. r²SCAN+rVV10 then relaxed each glass's atoms and volume at 0 K. Springs kept the hot anions from pairing. So fast a quench leaves more disorder than a real glass has, and the composition may really crystallise or unmix. VASP then calculated the cells in r²SCAN+rVV10 at one k-point, without spin. A cell counts as relaxed if no force is over 0.15 eV/Å. A learned potential proposes how the ions follow a strain or a field, and directions in which it slides are pinned. That can leave one cell's modulus a fifth too high. The moduli are Voigt's averages, an upper bound. Neighbours are counted within 1.32 times the cation's usual distance to its three nearest anions, and their means are over the cations. The mean bond length averages each kind of bond's median. The formation energy is from the elements' crystals and molecules, whose runs had their own cutoff and k-meshes, with no correction. The electrons' responses are plain r²SCAN's. The spectrum is of independent electrons on a finer mesh, with the empty bands raised by HSE06's shift. Tauc's line is fitted where α is 30,000 to 200,000 per cm, and no gap is given where it ends well below the cells' lowest transitions. The index is at 633 nm, from ε∞ in a finite field, with that spectrum's dispersion.", "check_against_measurements": {"summary": "Against measurements on dense films and bulk glasses of oxides and oxynitrides, this method's mean error, and its root-mean-square error in a change, were: density 1% low and 5% (45 cases); Young's modulus 18% low and 21% (29 cases); index 1% high and 3% (34 cases); dielectric constant κ 3% low and 37% (76 cases); Tauc gap 13% low and 23% (31 cases, and 1 with no value). Over amorphous materials of all sorts, they were 1% high and 2% for 50 bond lengths, and 1% high and 13% for 53 coordination numbers. No formation energy or thermal conductivity was compared.", "properties": {"density": {"bar": "met", "least_change_taken_as_resolved": "12%"}, "Young's modulus": {"bar": "missed, with an error in a change of 21% (23% among films), against a bar of 11% and 64% for predicting no change", "least_change_taken_as_resolved": "26%"}, "refractive index": {"bar": "missed, with an error in a change of 4.1% among films, against a bar of 3.5% and 19% for predicting no change", "least_change_taken_as_resolved": "7%"}, "dielectric constant κ": {"bar": "missed, with an error in a change of 37% (45% among films), against a bar of 15% and 90% for predicting no change", "least_change_taken_as_resolved": "57%"}, "Tauc gap": {"bar": "missed, with an error in a change of 23%, against a bar of 9% and 39% for predicting no change", "least_change_taken_as_resolved": "26%"}, "mean bond length": {"bar": "missed, with an error in a change of 2.7% among films, against a bar of 2% and 22% for predicting no change", "least_change_taken_as_resolved": "4%"}, "mean coordination number": {"bar": "missed, with an error in a change of 13% (15% among films), against a bar of 10% and 69% for predicting no change", "least_change_taken_as_resolved": "17%"}}}, "density_g_per_cm3": {"mean": 6.742, "standard_error": 0.096, "cells": 6}, "youngs_modulus_gpa": {"mean": 159.952, "standard_error": 7.177, "cells": 6}, "refractive_index": {"mean": 1.904, "standard_error": 0.015, "cells": 4}, "static_dielectric_constant": {"mean": 13.044, "standard_error": 0.659, "cells": 4}, "tauc_gap_ev": {"mean": 5.751, "standard_error": 0.097, "cells": 4}, "mean_coordination": {"mean": 5.511, "standard_error": 0.093, "cells": 6}, "mean_bond_length_angstrom": {"mean": 1.979, "standard_error": 0.006, "cells": 6}, "formation_energy_ev_per_atom": {"mean": -3.48, "standard_error": 0.004, "cells": 6}, "reuss_lower_bound_on_youngs_modulus_gpa": 145.164, "neighbours": {"Al": {"O": {"number": 4.667, "median_distance_angstrom": 1.812}}, "Hf": {"O": {"number": 6.429, "median_distance_angstrom": 2.111}}, "O": {"Al": {"number": 1.396, "median_distance_angstrom": 1.812}, "Hf": {"number": 1.772, "median_distance_angstrom": 2.111}}}, "spectrum": {"note": "Near and below the gap it includes the defect states that so fast a quench leaves.", "photon_energy_ev": [4.8, 5.3, 5.8, 6.3, 6.8, 7.3, 7.8, 8.3, 8.8], "epsilon_2": [0.001, 0.008, 0.053, 0.288, 0.926, 1.944, 2.993, 3.486, 3.733]}, "notes_on_the_results": {"remarks": ["HSE06's highest filled and lowest empty levels at Γ, which may be a defect's, lie 4.79, 5.43, 5.32, 5.62 eV apart in the cells. It puts the six levels on each side of the gap 1.14 eV further apart, on average, than r²SCAN does.", "Tauc's line is fitted to the cells' mean r²SCAN spectrum of independent electrons, raised by that much, where α is 30,000 to 200,000 cm⁻¹. α first reaches 10,000 cm⁻¹ at 5.90 eV and 100,000 cm⁻¹ at 6.65 eV.", "The cells' own indices are 1.945, 1.877, 1.905, 1.887, and those cells' mean density is 6.694 g/cm³."]}, "run_times": ["melt and quench on the learned potential PET-MAD-S 1.6, 6 runs (96 to 104 atoms): 3,528 to 4,464 s each on 4 vCPUs (Intel Xeon).", "r²SCAN+rVV10 relaxation in VASP, 6 runs (96 to 104 atoms): 186 to 567 s each on 16 vCPUs (AMD EPYC, Intel Xeon).", "r²SCAN response to a field in VASP, 4 runs (96 to 104 atoms): 713 to 1,488 s each on 16 vCPUs (AMD EPYC, Intel Xeon).", "r²SCAN+rVV10 force constants in VASP, 4 runs (96 to 104 atoms): 436 to 509 s each on 16 vCPUs (Intel Xeon).", "r²SCAN+rVV10 elastic constants in VASP, 6 runs (96 to 104 atoms): 634 to 1,159 s each on 16 vCPUs (AMD EPYC, Intel Xeon).", "HSE06 levels in VASP, 4 runs (96 to 104 atoms): 112 to 188 s each on 16 vCPUs (AMD EPYC, Intel Xeon).", "r²SCAN optical spectrum in VASP, 4 runs (96 to 104 atoms): 431 to 825 s each on 16 vCPUs (AMD EPYC, Intel Xeon)."]}